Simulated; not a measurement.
{"formula": "EuCuSeF", "space_group": "P4/nmm", "property": "lattice thermal conductivity", "of": {"temperature_K": 300}, "method": {"name": "the phonons' Boltzmann equation with three-phonon, four-phonon and isotope scattering but none by spins, and wave-like tunnelling between branches, on forces from r²SCAN", "program": "The DFT code, phono3py 4.13 and FourPhonon 1.3, with our own scripts for the force constants", "known_error": "In our tests near 300 K, some in PBEsol, crystals that were too anharmonic for this method or had imaginary modes came out at 0.3 to 4 times the measured value."}, "notes": ["The crystal is taken as perfectly ordered, and any mixing of its elements on one kind of site, as in a solid solution, would usually lower the conductivity, and greatly if their masses differ widely.", "The forces are those of the ferromagnetic state that was calculated, at 0 K. Heat that the spins carry is left out, and so is their scattering of phonons. That scattering would lower the lattice's part, above all where the spins are disordered. In our test at 300 K, MnF₂, MnO and MnTe, and NiO and Fe₂O₃ with a U, came out at 0.7 to 1.4 times their measured conductivities, but Cr₂O₃ at 3.4 times.", "Wavevectors q are in the reciprocal axes of the conventional cell.", "The remaining notes are on the crystal's structure and ground state.", "r²SCAN can make the volume of a compound of divalent Eu 5% too small.", "r²SCAN puts europium's filled 4f states too high, so the real gap may be much wider than r²SCAN's.", "r²SCAN can choose the wrong magnetic order, or give one to a crystal that really has none."], "caution": "Some of these results are doubtful; see the notes after them.", "structure": {"origin_choice": 2, "cell": {"a": 4.016, "c": 8.786}, "sites": [["Eu", "2c", 0.25, 0.25, 0.3337], ["Cu", "2a", 0.75, 0.25, 0], ["Se", "2c", 0.25, 0.25, 0.8285], ["F", "2b", 0.75, 0.25, 0.5]], "relaxed_in": "r²SCAN", "starting_structure": "a calculated one from the Materials Project"}, "values": {"conductivity_W_per_m_K": null}, "ground_state": {"method": "r²SCAN", "program": "dft", "energy_above_hull_meV_per_atom": 42, "magnetic_order": "ferromagnetic", "kind_of_order_is_decided_in_this_method": false}, "notes_on_the_results": {"notes": ["The conductivity isn't settled, since at 300 K the calculated widths of its phonons are on average 19.7% of their frequencies, counting none as over 100%, and we trust this perturbation theory only up to 8%. Without four-phonon scattering, whose calculated rates are unsure once they are so high, the mean width would be 9.0%. The fitted force constants give no imaginary phonon.", "The solution itself came to 0.80 W/(m K), as a mean over directions. That and the figures below may be far off, and count as no values. In our tests, crystals that were too anharmonic mostly came out at 0.4 to 0.9 times their measured conductivities, but CuI at 4 times. The force constants were fitted to the forces in 90 randomly displaced supercells, with Born charges found by perturbation theory with PBEsol+U, on the crystal as relaxed in that, with a U of 8.8 eV on Eu.", "By direction, the solution came to 1.04 W/(m K) in the plane of a and b, and 0.32 along c.", "The heat capacity is 2.22 MJ/(m³ K). In displacements as large as classical thermal motion's, the cubic forces are 26% of the harmonic ones. The strongest bonds set that figure, which says little of a loosely held atom. Over all the modes, most of which carry little heat, the phonons' widths are on average 19.7% of their frequencies, and would be 9.0% without four-phonon scattering. Four-phonon collisions make 29% of the scattering of those that carry the heat.", "Half of the heat is carried by phonons below 225 cm⁻¹, and nine tenths below 288, in a spectrum that reaches 364 and whose widest gap runs from 180 to 199. Half is carried by free paths of over 2.0 nm, in modes that hold 5.5% of the heat capacity. Half is carried by phonons that are faster than 1.9 km/s, and half by those that live longer than 1.0 ps. These medians follow whichever modes still carry the heat, so more scattering can raise them. Those figures are of the mean over directions. In the worst one, half of the heat is carried by modes that hold 0.27% of the heat capacity, and the carriers' velocities have a median component that way of 1.3 km/s, and their lifetimes a median of 1.4 ps. In the best, those are 4.3%, 1.5 km/s and 1.0 ps.", "By frequency, in steps of 50 cm⁻¹ from zero, the shares of the heat are 20, 15, 8, 1, 22, 28 and 6%. By branch, counted from the lowest at each wavevector, the first 6 carry 8, 7, 7, 2, 1 and 1%, and the other 18 together 74%.", "These are the 8 modes with the largest shares of the heat on this mesh of 1,183 wavevectors, each with its number of equivalent wavevectors, its frequency, speed and lifetime, and their joint share: branch 3 at q = (1/13, 0, 0), ×4, 26 cm⁻¹, 4.0 km/s, 5.5 ps, 2.8%; branch 1 at q = (1/13, 0, 0), ×4, 12 cm⁻¹, 1.8 km/s, 22 ps, 2.1%; branch 2 at q = (1/13, 1/13, 0), ×4, 22 cm⁻¹, 2.3 km/s, 14 ps, 1.9%; branch 1 at q = (1/13, 0, 1/7), ×8, 16 cm⁻¹, 1.8 km/s, 9.7 ps, 1.6%; branch 24 at q = (1/13, 0, 1/7), ×8, 316 cm⁻¹, 8.0 km/s, 0.56 ps, 1.1%; branch 2 at q = (1/13, 1/13, 1/7), ×8, 24 cm⁻¹, 2.2 km/s, 4.3 ps, 0.9%; branch 2 at q = (1/13, 0, 0), ×4, 13 cm⁻¹, 2.1 km/s, 6.0 ps, 0.8%; branch 20 at q = (5/13, 3/13, 3/7), ×16, 240 cm⁻¹, 2.7 km/s, 1.4 ps, 0.7%. The modes nearest Γ also stand for the longer waves that the mesh misses, so their shares, and those of the lowest frequencies, depend on the mesh. The four-phonon rates are sampled at random, so the lifetime and share of a mode that is scattered mostly that way can be far off.", "It would be 94% higher without four-phonon scattering, the same with one isotope of each element, and 1% lower by relaxation times, which treat every collision as resisting the flow. The rise without four-phonon scattering is more than those collisions' share suggests, partly since it rests on modes with little other scattering, which are sampled coarsely. Tunnelling between modes gives 22% of it, or 0.18 W/(m K), which is left out of the shares of the heat above. Our own correction for the longest sound waves, which phono3py's mesh samples poorly, gives 4% of the conductivity. In grains of 100 nm, whose walls scatter every phonon, it is 0.78 W/(m K), or 98% as much. That includes 0.18 W/(m K) of tunnelling, which was calculated again with the walls' scattering added to the modes' widths. Of the heat in those grains, tunnelling aside, half is carried below 227 cm⁻¹ and nine tenths below 288, and the lowest three branches carry 20%. With tunnelling, the conductivity within such a grain is 1.01 W/(m K) along a, 1.01 along b and 0.31 along c. Tunnelling isn't calculated again for the mean values without four-phonon scattering and with one isotope of each element, but is held at 0.18 W/(m K).", "By the fitted force constants, the lowest optical mode at Γ is 45 cm⁻¹, moving the atoms mostly perpendicular to c, with 60% of its kinetic energy on Cu, 28% on Se and 12% on Eu; and the lowest mode of the waves that double the cell, at Z, is 27 cm⁻¹, moving the atoms mostly perpendicular to c, with 46% of its kinetic energy on Eu, 27% on Cu and 22% on Se. Under 40 cm⁻¹ the fit can be off by tens of cm⁻¹, and can hide a weak instability. A mode can be low because its atoms are heavy, so these shares needn't show which atom is held most loosely.", "At 300 K its phonons are strongly damped. Heat then also shifts their frequencies, which is left out, and can change the value by a third or more.", "A separate calculation of its harmonic spectrum, by frozen waves, found no imaginary mode at its own wavevectors.", "The remaining notes are on the crystal's structure and ground state.", "Going by its formulas, the lowest mixture of competing phases holds more trivalent Eu than the crystal does. r²SCAN binds that ion too weakly, and so puts the crystal too low against that mixture.", "The magnetic order is undecided, since the lowest states are too close to rank with confidence.", "The gap depends on the order: in r²SCAN and on the same k-points, another state, with opposed spins and no net moment, has a gap that is 0.15 eV wider."]}, "run_times": {"this_property": ["Drawing of randomly displaced supercells: 1 s on 4 vCPUs (AMD EPYC).", "r²SCAN single point, 94 runs (spin-polarised): from 27 s (24 atoms, 36 k-points) to 3.0 min (40 atoms, 36 k-points) on 16 vCPUs, summing to 1.8 h.", "PBEsol+U single point, 2 runs (8 atoms, spin-polarised): 10 s (64 k-points) and 10 s (294 k-points) on 4 vCPUs (AMD EPYC).", "PBEsol+U relaxation (8 atoms, 64 k-points, spin-polarised, 5 steps): 12 s on 4 vCPUs (AMD EPYC).", "PBEsol+U single point with band energies, 2 runs (8 atoms, 294 k-points, spin-polarised): 12 s (bands at 3 k-points) and 17 s (bands at 63 k-points) on 4 vCPUs (AMD EPYC).", "PBEsol+U DFPT permittivity and Born charges with their ground state (8 atoms, 192 k-points, 500-point k-mesh for the density and further k-points of its own for the field's response, spin-polarised): 89 s on 16 vCPUs (AMD EPYC).", "phono3py and FourPhonon, phonon Boltzmann transport with three-phonon scattering and randomly sampled four-phonon processes, after a fit of force constants to given forces (8 atoms, 1,183 three-phonon q-points): 3.6 min on 16 vCPUs (AMD EPYC).", "Together these used 30 vCPU-hours."]}}